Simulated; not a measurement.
{"formula": "La(CN2)Cl", "space_group": "P2_1/m", "property": "spin–orbit splittings at the band edges", "method": {"name": "r²SCAN with spin–orbit coupling", "program": "dft", "known_error": "In our tests on 11 semiconductors with no atom heavier than tellurium, r²SCAN's split-off energies were typically 5% under the measured ones (in Carrier and Wei, arXiv:cond-mat/0403409), while its gaps are usually too narrow, and its spin splittings have had only one test against measurement (Sakano et al., arXiv:1205.3005)."}, "notes": ["The bands, and so the gap, were made self-consistent with spin–orbit coupling, with no atom moved.", "The crystal has an inversion, which with time reversal keeps every level twofold, so no band's spins are split.", "Coordinates of k are in the reciprocal axes of the conventional cell.", "The remaining notes are on the crystal's structure and ground state.", "The gap in r²SCAN is typically 20 to 30% too narrow, by our tests."], "values": {"r²SCAN_gap_without_the_coupling_eV": 3.68, "r²SCAN_gap_with_the_coupling_eV": 3.69, "valence_top_at": "near k = (0.48, 0.12, −0.08)", "conduction_bottom_at": "Γ", "valence_spin_splitting_meV": 0, "valence_spin_splitting_coefficient_α_eV_Å": 0, "conduction_spin_splitting_meV": 0, "conduction_spin_splitting_coefficient_α_eV_Å": 0}, "structure": {"cell": {"a": 5.338, "b": 4.035, "c": 7.589, "beta": 100.43}, "sites": [["La", "2e", 0.1781, 0.25, 0.236], ["C", "2e", 0.3466, 0.25, 0.8588], ["N", "2e", 0.1225, 0.25, 0.881], ["N", "2e", 0.5676, 0.25, 0.841], ["Cl", "2e", 0.7445, 0.25, 0.4567]], "relaxed_in": "r²SCAN", "starting_structure": "a measured one from the Crystallography Open Database"}, "ground_state": {"method": "r²SCAN", "program": "dft", "energy_above_hull_meV_per_atom": 0, "magnetic_order": "none"}, "notes_on_the_results": {"notes": ["Without the coupling, neither edge is a threefold level that lies clear of the other bands, so no split-off energy is given."]}, "run_times": {"this_property": ["r²SCAN+SOC single point with band energies (10 atoms, 60 k-points, with a search for the band edges over many further k-points): 8 s on 16 vCPUs (AMD EPYC)."]}}